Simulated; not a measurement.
{"formula": "Mg2Rh5B4", "space_group": "Fmmm", "property": "optical response and colour of a metal", "method": {"name": "r²SCAN", "program": "dft", "known_error": "In our tests on 21 metals, its reflectance near 633 nm missed the measured one by 4 percentage points in the median, but by 19 to 28 in copper, TiN and AuAl₂, and in an earlier test by 38 in VN."}, "notes": ["The spectrum is that of independent particles, without local fields or spin–orbit coupling. The free electrons' damping isn't calculated, but taken as 0.1 eV. The transitions between bands are smeared by 0.1 eV, and their lifetimes, which would smooth peaks and dips, are left out.", "A reflectance is a flat surface's at normal incidence, and the colour is that of its mirror reflection in daylight. They and ε are means over polarisations. The film is free-standing and has that mean ε, and the sunlight is AM1.5G. The sphere is far smaller than the wavelength, and a value for a range is a mean over photon energy.", "The lowest plasmon is taken as the first energy at which ε₁ rises through zero with an ε₂ under 2, or under 5 if that zero is sharp. The strongest peak of energy loss can lie far higher. Over 8 eV ε₁ often grazes zero, so the plasmon can be many eV wide, and another zero could have counted. Its energy hasn't been tested against measurement."], "values": {"unscreened_plasma_energy_of_free_electrons_eV": 3.62, "least_unscreened_plasma_energy_over_polarisations_eV": 2.93, "polarisation_of_plasmon_and_onset": "along c", "lowest_plasmon_eV": 17.49, "interband_onset_eV": null, "reflectance_percent": {"450 nm": 46, "550 nm": 46, "633 nm": 51, "650 nm": 52}, "permittivity_at_633_nm": {"ε1": 0.0, "ε2": 17}, "interband_ε2": {"0.5 eV": 23, "0.75 eV": 27, "1 eV": 26, "1.25 eV": 28, "1.5 eV": 24, "2 eV": 16, "3 eV": 12, "5 eV": 8.0}, "plasmonic_quality_−ε1/ε2_at_633_nm": 0.0, "colour_CIELAB": {"L*": 74, "a*": 4, "b*": 2, "C*": 4}, "sunlight_absorbed_by_an_opaque_piece_percent": 48, "daylight_through_a_10_nm_film_percent": 30, "width_of_hyperbolic_range_eV": 0.0, "absorption_of_a_small_sphere_in_water_um2_per_um3": {"400 to 700 nm": 17, "700 to 1350 nm": 5.1}, "mean_interband_ε2_from_800_to_2500_nm": 26}, "structure": {"cell": {"a": 5.395, "b": 9.391, "c": 11.132}, "sites": [["Mg", "8i", 0, 0, 0.3641], ["Rh", "4a", 0, 0, 0], ["Rh", "8e", 0.25, 0.25, 0], ["Rh", "8f", 0.25, 0.25, 0.25], ["B", "16m", 0, 0.1554, 0.1338]], "relaxed_in": "r²SCAN", "starting_structure": "a guess, made by putting other elements into another crystal's structure, and relaxing or resizing it with learned potentials"}, "ground_state": {"method": "r²SCAN", "program": "dft", "energy_above_hull_meV_per_atom": 62, "magnetic_order": "none"}, "notes_on_the_results": {"notes": ["The free electrons' plasma energy is 3.62 eV (3.5 along a, 2.9 along b and 4.3 along c). The plasmon is given for light polarised along c, where the crystal conducts best. That polarisation's ε₁ first rises through zero at 1.33 eV, but with an ε₂ of 21 that is too damped to count as a plasmon. The lowest zero that is sharp, or has little loss, is the plasmon at 17.49 eV.", "Up to 8 eV, the mean ε₂ of the transitions between bands has a local peak of 30 at 1.2 eV. For light polarised along c, the ε₂ of the transitions between bands is already over 1 at 0.3 eV, the lowest energy that is looked at, so no onset is given. A clear window, in which it stays under 1 just above the plasmon, is looked for only where the plasmon lies under 5 eV.", "At 633 nm, by axis, ε is 2.0 + 17i along a, 0.33 + 14i along b and −2.3 + 20i along c. Depending on the polarisation, it reflects 49% along a, 47% along b and 56% along c, a contrast of 9 points.", "The absorption of a small sphere of it in water has no strong, clear peak between 0.5 and 5 eV, but rises to 47 μm² per μm³ by 5 eV. The sphere's plasmon needs ε₁ near −3.5 and a small ε₂.", "From 5.79 eV to 7.28 eV, ε₁ is negative for one polarisation and positive for another, and that is the widest of several such stretches. But to count as hyperbolic it has to be larger in size than ε₂ in both, and no such range is 0.05 eV wide. Within that stretch it comes nearest at 6.66 eV, where ε is −1.3 + 7.6i along a, 1.4 + 7.4i along b and −1.5 + 7.4i along c."]}, "run_times": {"this_property": ["r²SCAN single point with independent-particle optics (11 atoms, 8×8×8 k-mesh, 129 bands, k·p interpolation between the k-points): 1.8 min on 4 vCPUs (AMD EPYC)."]}}